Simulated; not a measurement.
{"formula": "ScAl3", "space_group": "P6_3/mmc", "property": "electron–phonon coupling and superconductivity", "method": {"name": "Harmonic phonons and their coupling to the electrons by linear response in r²SCAN, without spin–orbit coupling, and then the isotropic Eliashberg equations, with an assumed μ* of 0.13, the conventional value (arXiv:cond-mat/9604124), which we take at the phonons' root mean square energy", "program": "dft", "known_error": "In our tests on 39 superconductors it gave 0.3 to 5.5 times the measured transition temperature, and typically 1.3 times, on 20 its λ was typically 1.5 times the value inferred from experiment, and a few metals that hardly superconduct, or don't, got transitions of up to 12 K."}, "notes": ["The mesh of phonons stands for a supercell 12 Å wide. The electrons' smearing of 0.4 eV, with which the phonons were calculated, can hide a weak charge-density wave. For the sums over the Fermi surface, the phonons and their coupling were interpolated onto a much denser mesh.", "A transition temperature of zero means that none was found down to 0.1 K."], "values": {"electron_phonon_coupling_lambda": 0.19, "lambda_by_the_element_that_moves": {"Sc": 0.05, "Al": 0.14}, "three_lowest_branches_share_of_lambda_percent": 12, "most_strongly_coupled_share_of_the_zone_that_gives_half_of_lambda_percent": 44, "superconducting_temperature_K": 0.0, "superconducting_temperature_at_other_mu_star_K": {"0.10": 0, "0.16": 0}, "superconducting_temperature_anisotropic_K": 0.0, "sommerfeld_coefficient_with_phonon_enhancement_mJ_per_K2_per_mol_of_formula_units": 2.7, "states_of_both_spins_at_fermi_level_per_eV_per_atom": 0.24, "plasma_energy_eV": 4.3, "root_mean_square_fermi_speed_1e6_m_per_s": 0.72, "coupling_weighted_logarithmic_mean_phonon_energy_meV": 28, "coupling_weighted_root_mean_square_phonon_energy_meV": 31, "lambda_times_mean_square_phonon_energy_meV2": 190, "phonon_energy_below_which_half_of_lambda_lies_meV": 30, "highest_phonon_energy_meV": 45}, "structure": {"cell": {"a": 5.834, "c": 9.281}, "sites": [["Sc", "2a", 0, 0, 0], ["Sc", "2c", "1/3", "2/3", 0.25], ["Al", "6g", 0.5, 0, 0], ["Al", "6h", 0.8242, 0.6484, 0.25]], "relaxed_in": "r²SCAN", "starting_structure": "a calculated one from the Alexandria database"}, "ground_state": {"method": "r²SCAN", "program": "dft", "energy_above_hull_meV_per_atom": 14, "magnetic_order": "none"}, "notes_on_the_results": {"notes": ["With an eighth of the points on the mesh for the Fermi surface, λ comes out within 1%. The full mesh's density of states is within 3% of the converged one. The phonons' own mesh wasn't refined.", "The remaining notes are on the crystal's structure and ground state.", "The crystal lies 14 meV per atom above another structure of this formula, one from the Materials Project in space group Pm-3m."]}, "run_times": {"this_property": ["r²SCAN single point, 2 runs (16 atoms): 6 s (48 k-points) and 27 s (486 k-points) on 4 vCPUs (Intel Xeon).", "r²SCAN relaxation (16 atoms, 196 k-points, 2 steps): 11 s on 16 vCPUs (Intel Xeon).", "r²SCAN DFPT electron–phonon coupling with its ground state, Boltzmann resistivity and Eliashberg equations (16 atoms, 6×6×6 k-mesh, 2×2×2 q-mesh, 14×14×14 fine k- and q-mesh): 17 min on 60 vCPUs (Intel Xeon).", "Together these used 17 vCPU-hours."]}}